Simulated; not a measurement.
{"formula": "CuAg8In2", "space_group": "C2/m", "property": "plasma frequency and Fermi velocity", "method": {"name": "r²SCAN", "program": "The DFT code and BoltzTraP2 26.3.1", "known_error": "In our tests on 28 metals, its plasma frequencies missed the measured ones by 13% in the median and were mostly too high, most of all in the magnets Fe and FeSn, at 1.7 and 2.6 times the measured."}, "notes": ["BoltzTraP2 interpolated the bands from 6959 irreducible k-points. The sums over the Fermi surface are at 300 K, without spin–orbit coupling. The plasma frequency is Drude's, unscreened. All electrons are taken to have one mean free path λ, which isn't calculated. Correlations that make electrons heavier are left out."], "structure": {"cell": {"a": 14.755, "b": 4.174, "c": 6.603, "beta": 107.1}, "sites": [["Cu", "2a", 0, 0, 0], ["Ag", "4i", 0.0872, 0, 0.4403], ["Ag", "4i", 0.1738, 0, 0.912], ["Ag", "4i", 0.3691, 0, 0.8261], ["Ag", "4i", 0.4577, 0, 0.2687], ["In", "4i", 0.2774, 0, 0.3509]], "relaxed_in": "r²SCAN", "starting_structure": "a calculated one from the Alexandria database"}, "values": {"plasma_frequency_eV": 7.27, "rms_fermi_velocity_1e5_m_per_s": 11.7, "resistivity_times_mean_free_path_1e-16_ohm_m2": 11.3, "lowest_plasma_frequency_eV": 6.94, "highest_plasma_frequency_eV": 7.47, "resistivity_times_mean_free_path_along_best_axis_1e-16_ohm_m2": 10.8, "resistivity_times_mean_free_path_along_worst_axis_1e-16_ohm_m2": 12.2}, "ground_state": {"method": "r²SCAN", "program": "dft", "energy_above_hull_meV_per_atom": 56, "magnetic_order": "none"}, "notes_on_the_results": {"notes": ["The plasma frequency is 7.47 eV along b, 7.39 normal to the bc plane and 6.94 along c, with a root mean square of 7.27. On their own k-mesh, these sums have 0.26 states per eV and atom at the Fermi level.", "The resistivity times λ is 10.8 × 10⁻¹⁶ Ω m² along b, 11.1 at 4° from the normal to the bc plane and 12.2 at 4° from c, with a harmonic mean of 11.3."]}, "run_times": {"this_property": ["r²SCAN single point with band energies, 20 runs (11 atoms, 240 k-points): from 12 s (bands at 121 k-points) to 62 s (bands at 320 k-points) on 16 vCPUs, summing to 10 min.", "BoltzTraP2, band interpolation and Boltzmann transport, 4 runs (11 atoms, 6 bands): from 11 s (121 irreducible k-points) to 36 s (2,471 irreducible k-points) on 4 vCPUs (AMD EPYC), summing to 74 s.", "BoltzTraP2, band interpolation and Boltzmann transport (11 atoms, 6 bands, 6,959 irreducible k-points): 3.6 min on 32 vCPUs (AMD EPYC).", "Together these used 4.8 vCPU-hours."]}}